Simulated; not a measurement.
{"formula": "K2SrCdSb2", "space_group": "Pmc2_1", "property": "infrared spectrum", "method": {"name": "r²SCAN+rVV10, from the harmonic vibrations at Γ and the Born charges, with the response to a field in r²SCAN", "program": "dft", "known_error": "In our tests of r²SCAN on 200 measured infrared and Raman lines of 41 crystals, half of the frequencies were within 1.6% and nine in ten within 7%, soft ones worst, but no intensity was compared with a measurement."}, "notes": ["By symmetry, the optical modes are 6A2, seen in Raman spectra alone; and 11A1 + 5B1 + 11B2, seen in both Raman and infrared spectra.", "Only a few kinds of bond are examined in naming a mode's motion, so it may also stretch others.", "The lines are at their harmonic, transverse frequencies. Stability away from Γ wasn't calculated. Intensities are areas, averaged over directions and for a mole of the formula as it's written. A relative one has the largest as 100, and is null where symmetry forbids the line. Brackets give the direction of the field that is absorbed. Only the main shares of the kinetic energy are given.", "The values leave out spin–orbit coupling.", "The remaining notes are on the crystal's structure and ground state.", "Without spin–orbit coupling, a narrow gap in r²SCAN+rVV10 of a compound of Sb, Te, Hg or Tl can be too wide as well as too narrow.", "With spin–orbit coupling a gap in r²SCAN+rVV10 is usually too narrow, so it needn't be nearer the real one than the gap without."], "caution": "Some of these results are doubtful; see the notes after them.", "structure": {"cell": {"a": 4.942, "b": 9.827, "c": 8.185}, "sites": [["K", "2a", 0, 0.1616, 0], ["K", "2b", 0.5, 0.0761, 0.3141], ["Sr", "2a", 0, 0.4544, 0.343], ["Cd", "2b", 0.5, 0.3241, 0.6884], ["Sb", "2a", 0, 0.1844, 0.5904], ["Sb", "2b", 0.5, 0.3898, 0.0576]], "relaxed_in": "r²SCAN+rVV10", "starting_structure": "a calculated one from the Materials Project"}, "values": {"infrared_active_lines": 27, "strongest_line_cm-1": 124, "its_intensity_km_per_mol": 256, "total_intensity_km_per_mol": 840, "highest_polar_longitudinal_frequency_cm-1": 168, "lines": [{"frequency_cm-1": 51, "symmetry": "A2", "relative_intensity": null, "raman_active": true, "kinetic_energy": "Sb 50%, Cd 41%"}, {"frequency_cm-1": 53, "symmetry": "A1 (∥ c)", "relative_intensity": 0, "raman_active": true, "kinetic_energy": "Sb 50%, Cd 26%"}, {"frequency_cm-1": 54, "symmetry": "B2 (∥ b)", "relative_intensity": 1, "raman_active": true, "kinetic_energy": "Cd 50%, Sb 32%, K 16%"}, {"frequency_cm-1": 63, "symmetry": "A1 (∥ c)", "relative_intensity": 3, "raman_active": true, "kinetic_energy": "Cd 50%, K 24%"}, {"frequency_cm-1": 67, "symmetry": "B1 (∥ a)", "relative_intensity": 0, "raman_active": true, "kinetic_energy": "Sb 63%, Cd 19%"}, {"frequency_cm-1": 70, "symmetry": "A1 (∥ c)", "relative_intensity": 2, "raman_active": true, "kinetic_energy": "Sb 55%, Sr 24%, K 19%"}, {"frequency_cm-1": 77, "symmetry": "B2 (∥ b)", "relative_intensity": 0, "raman_active": true, "kinetic_energy": "Cd 42%, Sb 40%"}, {"frequency_cm-1": 78, "symmetry": "A2", "relative_intensity": null, "raman_active": true, "kinetic_energy": "Sb 68%, K 27%"}, {"frequency_cm-1": 78, "symmetry": "A1 (∥ c)", "relative_intensity": 1, "raman_active": true, "kinetic_energy": "K 68%"}, {"frequency_cm-1": 83, "symmetry": "A1 (∥ c)", "relative_intensity": 3, "raman_active": true, "kinetic_energy": "Cd 39%, Sr 37%, K 20%"}, {"frequency_cm-1": 85, "symmetry": "B2 (∥ b)", "relative_intensity": 40, "raman_active": true, "kinetic_energy": "K 77%, Sb 19%"}, {"frequency_cm-1": 90, "symmetry": "B1 (∥ a)", "relative_intensity": 1, "raman_active": true, "kinetic_energy": "K 67%, Cd 16%, Sr 16%"}, {"frequency_cm-1": 92, "symmetry": "A2", "relative_intensity": null, "raman_active": true, "kinetic_energy": "Sr 45%, K 37%"}, {"frequency_cm-1": 94, "symmetry": "B2 (∥ b)", "relative_intensity": 0, "raman_active": true, "kinetic_energy": "Sb 36%, Sr 24%, Cd 23%"}, {"frequency_cm-1": 105, "symmetry": "A2", "relative_intensity": null, "raman_active": true, "kinetic_energy": "Sr 45%, K 45%"}, {"frequency_cm-1": 105, "symmetry": "A1 (∥ c)", "relative_intensity": 12, "raman_active": true, "kinetic_energy": "K 63%, Sb 27%"}, {"frequency_cm-1": 105, "symmetry": "B2 (∥ b)", "relative_intensity": 3, "raman_active": true, "kinetic_energy": "K 46%, Sb 29%, Sr 17%"}, {"frequency_cm-1": 107, "symmetry": "A1 (∥ c)", "relative_intensity": 2, "raman_active": true, "kinetic_energy": "Sb 68%, K 16%", "motion": "stretches Cd–Sb"}, {"frequency_cm-1": 111, "symmetry": "B2 (∥ b)", "relative_intensity": 1, "raman_active": true, "kinetic_energy": "Sb 59%, Cd 32%", "motion": "stretches Cd–Sb"}, {"frequency_cm-1": 112, "symmetry": "A1 (∥ c)", "relative_intensity": 83, "raman_active": true, "kinetic_energy": "Sr 49%, Sb 45%"}, {"frequency_cm-1": 115, "symmetry": "B2 (∥ b)", "relative_intensity": 6, "raman_active": true, "kinetic_energy": "Sb 64%, K 22%"}, {"frequency_cm-1": 116, "symmetry": "B1 (∥ a)", "relative_intensity": 14, "raman_active": true, "kinetic_energy": "Sr 44%, K 37%"}, {"frequency_cm-1": 124, "symmetry": "B1 (∥ a)", "relative_intensity": 100, "raman_active": true, "kinetic_energy": "Sb 51%, Cd 31%, K 16%", "motion": "stretches Cd–Sb"}, {"frequency_cm-1": 126, "symmetry": "A2", "relative_intensity": null, "raman_active": true, "kinetic_energy": "Sb 44%, Cd 38%", "motion": "stretches Cd–Sb"}, {"frequency_cm-1": 130, "symmetry": "B2 (∥ b)", "relative_intensity": 11, "raman_active": true, "kinetic_energy": "Sr 45%, Sb 30%, K 20%"}, {"frequency_cm-1": 132, "symmetry": "A1 (∥ c)", "relative_intensity": 0, "raman_active": true, "kinetic_energy": "Sb 43%, Cd 29%, Sr 26%", "motion": "stretches Cd–Sb"}, {"frequency_cm-1": 135, "symmetry": "A2", "relative_intensity": null, "raman_active": true, "kinetic_energy": "K 70%, Sb 29%"}, {"frequency_cm-1": 139, "symmetry": "B2 (∥ b)", "relative_intensity": 6, "raman_active": true, "kinetic_energy": "K 32%, Sb 31%, Sr 24%"}, {"frequency_cm-1": 141, "symmetry": "A1 (∥ c)", "relative_intensity": 9, "raman_active": true, "kinetic_energy": "K 71%, Sb 20%"}, {"frequency_cm-1": 144, "symmetry": "B2 (∥ b)", "relative_intensity": 3, "raman_active": true, "kinetic_energy": "K 54%, Sr 35%"}, {"frequency_cm-1": 145, "symmetry": "B1 (∥ a)", "relative_intensity": 5, "raman_active": true, "kinetic_energy": "K 58%, Sb 27%"}, {"frequency_cm-1": 157, "symmetry": "A1 (∥ c)", "relative_intensity": 0, "raman_active": true, "kinetic_energy": "K 85%, Sb 15%"}, {"frequency_cm-1": 159, "symmetry": "B2 (∥ b)", "relative_intensity": 20, "raman_active": true, "kinetic_energy": "K 83%"}]}, "ground_state": {"method": "r²SCAN+rVV10", "program": "dft", "energy_above_hull_meV_per_atom": 0, "magnetic_order": "none"}, "notes_on_the_results": {"notes": ["The second strongest line, at 112 cm⁻¹, is 83% as strong as the strongest, so a small error could make them change places.", "The Born charges, as means over directions and each element's atoms, are 1.05 for K, 1.94 for Sr, 1.84 for Cd and −2.94 for Sb. A line's dipole needn't follow from the mean Born charges, since their principal values run from 0.68 to 1.65 for K, from 1.05 to 2.44 for Sr, from 1.27 to 2.34 for Cd and from −3.62 to −2.33 for Sb."]}, "run_times": {"this_property": ["r²SCAN+rVV10 finite-difference Γ-point phonons with their ground state (12 atoms, 108 k-points): 6.0 min on 16 vCPUs (Intel Xeon).", "r²SCAN DFPT permittivity and Born charges with their ground state (12 atoms, 108 k-points, further k-points of its own for the field's response): 3.7 min on 16 vCPUs (Intel Xeon).", "Together these used 2.6 vCPU-hours."]}}